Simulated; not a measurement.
{"formula": "Ta3Al2C", "space_group": "P4_132", "property": "dilute substitutional solute", "of": {"solute": "S"}, "method": {"name": "r²SCAN supercell, relaxed in a fixed cell and corrected for its strain", "program": "dft", "known_error": "In pure non-magnetic metals, plain r²SCAN missed 22 measured heats of solution by 0.13 eV on average and up to 0.5, 32 changes of volume by 0.6 Å³ and up to 3.8, with transition metals' the worst, and 18 bindings with a vacancy by 0.07 eV and up to 0.2, and all three heats at saturation were 0.3 to 0.7 eV too high; no compound was checked."}, "notes": ["One atom of S took the place of one of C or Al or Ta in a supercell of 48 atoms that repeats every 10.0 Å, and the atoms were relaxed in the fixed cell. Each of three unlike sites was calculated.", "The values leave out spin–orbit coupling."], "caution": "Some of these results are doubtful; see the notes after them.", "values": {"replaces": "C", "heat_of_solution_from_its_element_eV": -0.82, "chemical_potential_of_the_replaced_atom_for_that_heat_from_its_element_eV": -1.62, "heat_of_solution_at_saturation_eV": 1.07, "change_of_volume_Å3_per_solute_atom": 12.0}, "structure": {"cell": {"a": 7.059}, "sites": [["Ta", "12d", 0.125, 0.2049, 0.4549], ["Al", "8c", 0.0704, 0.0704, 0.0704], ["C", "4a", 0.375, 0.375, 0.375]], "relaxed_in": "r²SCAN", "starting_structure": "a calculated one from the Materials Project"}, "ground_state": {"method": "r²SCAN", "program": "dft", "energy_above_hull_meV_per_atom": 0, "magnetic_order": "none"}, "notes_on_the_results": {"notes": ["Its heat of solution on C is −0.82 eV, counted from orthorhombic S₈ (space group Fddd), so dissolving it gives off heat. That is for the growth of the host that favours the solute most, with a chemical potential, counted from the element at 0 K, of −1.62 eV for C, in equilibrium with solid Ta₂Al from the Materials Project and solid TaAl₃ from the Materials Project. The heat would be 1.64 eV on Al and 3.91 eV on Ta, in the growth that favours each. So those differences needn't be site preferences. The S prefers the site of C to that of Al by 2.48 eV where the host is grown poorest in C, the site of C to that of Al by 2.46 eV where it is poorest in Al, and the site of C to that of Al by 2.37 eV where it is poorest in Ta. At saturation the heat on C is 1.07 eV, with chemical potentials, counted from the elements at 0 K, of −1.90 eV for S and −1.62 eV for C, in equilibrium with solid Ta₂Al from the Materials Project, solid TaAl₃ from the Materials Project and solid AlTa₃S₆ (structure by analogy). That heat depends on how stable solid AlTa₃S₆ really is, for which only a predicted structure was used. The higher the heat at saturation, the less dissolves.", "With the S on C, relaxing moves the nearest atoms: 6 Ta by 0.15 Å outwards. The S stays on the site, and as nearest neighbours has 6 Ta at 2.36 Å. By the cell's stress and the host's bulk modulus, each atom of S would swell the crystal by 12.0 Å³, or 82% of a mean atom's volume. For the fixed cell's strain, 0.09 eV has been taken off its energy there. For a large misfit, larger cells changed the heats by up to 0.2 eV in our three tests, and may change them by more. This state has no moments, and no run started with one on the solute.", "On Al the S would change the volume by +1.7 Å³, and has 9 Ta at 2.57 to 3.34 Å, 3 Al at 2.61 Å and 1 C at 3.26 Å. On Ta it would change the volume by +5.4 Å³, ends 0.88 Å off the site, and has 1 Al at 2.28 Å, 2 C at 2.39 to 2.61 Å and 3 Ta at 2.42 to 2.59 Å.", "No site between the atoms was calculated. Each cell was relaxed again after the S had been pushed 0.3 Å off its place, so that no symmetry could hold it. That lowered the cell's energy by 0.35 eV for the lone S on Ta, and the results above are for that form. A lower form may still have been missed. Zero-point motion and the entropy of vibrations are left out."]}, "run_times": {"this_property": ["Choice of a supercell: 2 s on 16 vCPUs (AMD EPYC).", "r²SCAN single point (24 atoms, 432 k-points): 13 s on 16 vCPUs (AMD EPYC).", "r²SCAN single point, 10 runs: from 11 s (24 atoms, 432 k-points) to 2.6 min (48 atoms, 6×6×6 k-mesh) on 16 vCPUs (AMD EPYC), summing to 8.8 min.", "r²SCAN relaxation in a fixed cell, 10 runs (48 atoms, 3×3×3 k-mesh): from 13 s (4 steps) to 63 s (9 steps) on 16 vCPUs (AMD EPYC), summing to 5.8 min.", "Together these used 4.0 vCPU-hours.", "Its runs, timed or not, include those on the perfect crystal, but not any shared ones behind its elements' energies and its competing phases."]}}